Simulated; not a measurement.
{"formula": "Rb2NpF6", "space_group": "P-31m", "property": "magnetic ground state among collinear orders", "method": {"name": "r²SCAN", "program": "dft", "known_error": "On compounds of Ce, Yb and the actinides in our tests, it told rightly whether a magnet has a net moment or is an antiferromagnet in 29 of 41, and gave moments to 30 of 43 that have no magnetic order."}, "notes": ["The moments are spins alone, and a site's is that within a sphere whose radius is about 0.4 of its atom's shortest bond.", "The values with spin–orbit coupling rest on a further run, with no atom moved and the spins started along c. All the others leave it out. A small change in an actinide's spin doesn't show that the coupling matters little.", "A partly filled 5f shell has several states in r²SCAN, and a calculation can end in one that is up to 0.1 eV per atom above the lowest, with another gap and another ranking of the magnetic orders.", "The moments on neptunium are the spins alone, without the orbital moment, which opposes the spin and is usually as large or larger. The real moments on neptunium, and their order, may be quite different, or they may vanish.", "r²SCAN puts the filled 5f levels of neptunium too high and the empty ones too low, so the real gap may be much wider than r²SCAN's, as it was by 1.5 to 2 eV in our tests of three dioxides."], "caution": "Some of these results are doubtful; see the notes after them.", "structure": {"cell": {"a": 6.62, "c": 5.194}, "sites": [["Rb", "2c", "1/3", "2/3", 0], ["Np", "1b", 0, 0, 0.5], ["F", "6k", 0.2727, 0, 0.2662]], "relaxed_in": "r²SCAN", "starting_structure": "a calculated one from the Alexandria database"}, "values": {"magnetic_order": "ferromagnetic", "kind_of_order_is_decided_in_this_method": false, "net_moment_μB_per_formula_unit": 3.0, "magnetisation_T": 0.18, "site_moments_μB": {"Np": 2.58}, "with_spin_orbit": {"sizes_of_spin_moments_μB": {"Np": 2.45}, "net_spin_moment_μB_per_formula_unit": 2.87}, "without_it_on_the_same_k_points": {"sizes_of_spin_moments_μB": {"Np": 2.58}, "net_spin_moment_μB_per_formula_unit": 3.0}, "list_of_orders": [{"order": "spins opposed in none of the Np–Np pairs at 5.33 Å and 2/3 at 6.56 Å", "energy_meV_per_magnetic_atom": -609}, {"order": "spins opposed in all of the Np–Np pairs at 5.33 Å and 2/3 at 6.56 Å", "energy_meV_per_magnetic_atom": -609}, {"order": "parallel spins", "energy_meV_per_magnetic_atom": 0}, {"order": "spins opposed in all of the Np–Np pairs at 5.33 Å and none at 6.56 Å", "energy_meV_per_magnetic_atom": 0.4}]}, "ground_state": {"method": "r²SCAN", "program": "dft", "energy_above_hull_meV_per_atom": 49}, "notes_on_the_results": {"notes": ["By their coarse meshes of k-points, the list's energies can be several meV off.", "The crystal lies 49 meV per atom above another structure of this formula, one built by analogy with a form of Rb₂UF₆, in space group Cmcm.", "The magnetic order is undecided, since the lowest states are too close to rank with confidence. One of them has opposed spins and no net moment, and the values are for another.", "This is the lowest state found from seven collinear starts. The list's distances and energies, per Np, are from rougher runs with fewer k-points, on the structure relaxed from parallel spins. With the two compared states relaxed and with the full k-points, the best other state lies within 0.1 meV per Np of it. The list leaves out the state without moments, which lies at +1697. In the list, the states at 0 and +0.4 are metals.", "The list's differences are far larger than the final runs', so its states probably have other fillings of the orbitals, and those differences aren't couplings of the spins."]}}